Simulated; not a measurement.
{"formula": "Rb3KTl2H6", "space_group": "P-3m1", "property": "effective masses", "method": {"name": "r²SCAN without spin–orbit coupling or phonons, as the bare bands' conductivity masses, averaged over each edge's carriers at 300 K", "program": "The DFT code and BoltzTraP2 26.3.1", "known_error": "In our tests against HSE06 with spin–orbit coupling, r²SCAN's mean masses were 8% off for the electrons of 12 semiconductors and 13% off for the holes of nine, which were mostly too light."}, "notes": ["A carrier's mass is the harmonic mean over directions.", "The distance to the next band is the least at one k-point, among the states within 0.1 eV of the edge.", "Spin–orbit coupling on its heavy atoms can change the masses markedly.", "The remaining notes are on the crystal's structure and ground state.", "The gap in r²SCAN is typically 20 to 30% too narrow, by our tests."], "values": {"electron_mass_mₑ": 0.41, "electron_masses_by_direction_mₑ": {"in the ab plane": 0.41, "along c": 0.42}, "electron_density_of_states_mass_mₑ": 0.64, "effective_density_of_conduction_states_at_300_K_per_cm3": 1.3e+19, "conduction_bottom_at": "K", "distance_to_the_next_conduction_band_eV": 1.13, "hole_mass_mₑ": 0.75, "hole_masses_by_direction_mₑ": {"in the ab plane": 1.5, "along c": 0.38}, "hole_density_of_states_mass_mₑ": 0.86, "effective_density_of_valence_states_at_300_K_per_cm3": 2e+19, "valence_top_at": "Γ", "distance_to_the_next_valence_band_eV": 1.29}, "structure": {"cell": {"a": 6.39, "c": 7.837}, "sites": [["Rb", "1a", 0, 0, 0], ["Rb", "2d", "1/3", "2/3", 0.342], ["K", "1b", 0, 0, 0.5], ["Tl", "2d", "1/3", "2/3", 0.8568], ["H", "6i", 0.1876, 0.8124, 0.7003]], "relaxed_in": "r²SCAN", "starting_structure": "a calculated one from the Alexandria database"}, "ground_state": {"method": "r²SCAN", "program": "dft", "energy_above_hull_meV_per_atom": 0, "magnetic_order": "none"}, "run_times": {"this_property": ["r²SCAN single point with band energies, 2 runs (12 atoms, 36 k-points): 8 s (bands at 4 k-points) and 9 s (bands at 31 k-points) on 4 vCPUs (Intel Xeon).", "r²SCAN single point with band energies, 4 runs (12 atoms, 36 k-points): from 5 s (bands at 150 k-points) to 19 s (bands at 320 k-points) on 16 vCPUs, summing to 46 s.", "BoltzTraP2, band interpolation and Boltzmann transport (12 atoms, 2 bands, 284 irreducible k-points): 9 s on 4 vCPUs (AMD EPYC).", "Together these used 14 vCPU-minutes."]}}